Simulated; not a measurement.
{"formula": "FeV4S8", "space_group": "P6_3/mmc", "property": "electric field gradients and quadrupole couplings", "method": {"name": "r²SCAN", "program": "dft", "known_error": "In our tests on 74 crystals, none a known magnet or with a U, 83 quadrupole couplings lay typically 10% from the measured ones, but small ones can be far off, and in four salts with nearly degenerate d orbitals Fe's Mössbauer splittings were mostly 1.6 to 3 times too large."}, "notes": ["The gradients are for atoms at rest. Vzz is the tensor's principal value of largest size. A coupling is the size of eQVzz/h, for the isotope's tabulated quadrupole moment Q (Stone, IAEA, INDC(NDS)-0833, 2021). A site's number counts its element's sites in the structure's order.", "The remaining notes are on the crystal's structure and ground state.", "r²SCAN can give a metal moments that are too large, or that the real one lacks, and can choose the wrong order."], "caution": "Some of these results are doubtful; see the notes after them.", "values": {"sites": {"Fe": {"Vzz_1e21_V_per_m2": 11.7, "asymmetry": 0.97}, "V1": {"Vzz_1e21_V_per_m2": -3.79, "asymmetry": 0.66, "Vzz_axis": "along c", "isotope": "51V", "quadrupole_coupling_size_MHz": 4.77, "highest_NQR_line_MHz": 0.975}, "V2": {"Vzz_1e21_V_per_m2": -4.06, "asymmetry": 0.78, "Vzz_axis": "along c", "isotope": "51V", "quadrupole_coupling_size_MHz": 5.1, "highest_NQR_line_MHz": 1.02}, "S1": {"Vzz_1e21_V_per_m2": -4.29, "asymmetry": 0.03, "isotope": "33S", "quadrupole_coupling_size_MHz": 7.2, "highest_NQR_line_MHz": 3.6}, "S2": {"Vzz_1e21_V_per_m2": -3.59, "asymmetry": 0.42, "isotope": "33S", "quadrupole_coupling_size_MHz": 6.02, "highest_NQR_line_MHz": 3.1}}}, "structure": {"cell": {"a": 6.414, "c": 12.116}, "sites": [["Fe", "2a", 0, 0, 0], ["V", "2b", 0, 0, 0.25], ["V", "6h", 0.4938, 0.9876, 0.25], ["S", "4f", "1/3", "2/3", 0.1267], ["S", "12k", 0.1665, 0.333, 0.6296]], "relaxed_in": "r²SCAN", "starting_structure": "a guess, made by putting other elements into another crystal's structure, and relaxing or resizing it with learned potentials"}, "ground_state": {"method": "r²SCAN", "program": "dft", "energy_above_hull_meV_per_atom": 54, "magnetic_order": "antiferromagnetic"}, "notes_on_the_results": {"notes": ["By Löwdin's projections, V1's d orbitals hold 3.89 electrons, and dxy + dx²−y² − (dxz + dyz)/2 − dz² is −0.10, with z along the axis of Vzz; V2's d orbitals hold 3.85 electrons, and dxy + dx²−y² − (dxz + dyz)/2 − dz² is −0.05, with z along the axis of Vzz. These counts move charge from anions to cations, so they compare only between sites with like neighbours, and to about 0.03 electron. A positive imbalance makes Vzz more positive, but uneven p orbitals, which aren't counted, often outweigh it.", "At Fe, S1 and S2, a coarser mesh of k-points may change the gradient by up to a quarter, or by 0.04 × 10²¹ V/m² where it is small.", "The gradients are those of the magnetic state, whose order, uneven filling of the orbitals or slight distortion can give a site a gradient or an asymmetry that the structure's symmetry forbids. Where it makes a site's atoms differ, the largest is given. Vzz runs from −4.06 to −3.75 at V2 and from −3.59 to −2.93 at S2. An NQR line leaves out the hyperfine field of that order, which would split it.", "Where the asymmetry is near 1, Vzz's sign and axis say little.", "The remaining notes are on the crystal's structure and ground state.", "Another structure of this formula, one built by analogy in space group P-1, lies 33 meV per atom below the crystal.", "In its magnetic order, a distortion shifts atoms by up to 0.06 Å, which is averaged out in the structure that is given.", "The ground state's bands, in r²SCAN, touch or overlap only slightly, and that functional can close a real gap."]}, "run_times": {"this_property": ["r²SCAN single point with electric field gradients, 2 runs (52 atoms, spin-polarised): 2.2 min (60 k-points) and 7.0 min (128 k-points) on 16 vCPUs (AMD EPYC).", "r²SCAN single point (52 atoms, 108 k-points, spin-polarised): 4.3 min on 16 vCPUs (AMD EPYC).", "Together these used 3.6 vCPU-hours."]}}